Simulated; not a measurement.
{"formula": "NbV5Ru4", "space_group": "P4/mmm", "property": "Mössbauer parameters", "of": {"nucleus": "99Ru"}, "method": {"name": "r²SCAN", "program": "dft", "known_error": "In our tests its isomer shifts missed 11 measured ones by 0.06 mm/s on average, of a range of 1.9."}, "notes": ["The parameters are for atoms at rest. Velocities are for the γ ray of 89.4 keV. The coupling is eQVzz, for the excited level's tabulated quadrupole moment Q of +231 mb (Stone, IAEA, INDC(NDS)-0833, 2021). A site's number counts its element's sites in the structure's order.", "The hyperfine field rests on the calculated magnetic order, leaves out its orbital and dipolar parts, which can be as large, and isn't given as a value. In our tests on two oxides, with parallel spins, it was 0.9 and 2.9 times the measured one.", "The isomer shift is against Ru metal, from the density at the nucleus by a straight line that is fitted to the measured shifts of 11 sites. Four of those are complex ions, which we calculated in salts of our own choice. We haven't compared this nucleus's calculated couplings with measured ones.", "The gradients are those of the magnetic state, whose order, uneven filling of the orbitals or slight distortion can give a site a gradient or an asymmetry that the structure's symmetry forbids.", "The remaining notes are on the crystal's structure and ground state.", "r²SCAN can give a metal moments that are too large, or that the real one lacks, and can choose the wrong order."], "values": {"sites": {"Ru1": {"isomer_shift_mm_per_s": 0.07, "quadrupole_coupling_mm_per_s": -0.23, "Vzz_1e21_V_per_m2": -3.03, "asymmetry": 0, "Vzz_axis": "along c", "contact_hyperfine_field_T": null}, "Ru2": {"isomer_shift_mm_per_s": 0.06, "quadrupole_coupling_mm_per_s": -0.14, "Vzz_1e21_V_per_m2": -1.76, "asymmetry": 0, "Vzz_axis": "along c", "contact_hyperfine_field_T": null}}, "mean_isomer_shift_mm_per_s": 0.07}, "structure": {"cell": {"a": 3.016, "c": 15.226}, "sites": [["Nb", "1a", 0, 0, 0], ["V", "1d", 0.5, 0.5, 0.5], ["V", "2h", 0.5, 0.5, 0.1065], ["V", "2h", 0.5, 0.5, 0.3038], ["Ru", "2g", 0, 0, 0.2058], ["Ru", "2g", 0, 0, 0.4032]], "relaxed_in": "r²SCAN", "starting_structure": "a calculated one from the Alexandria database"}, "ground_state": {"method": "r²SCAN", "program": "dft", "energy_above_hull_meV_per_atom": 86, "magnetic_order": "antiferromagnetic"}, "notes_on_the_results": {"notes": ["At Ru1 the calculation gives a contact hyperfine field of size 2.8 T.", "At Ru2 the calculation gives a contact hyperfine field of size 5.0 T.", "By Löwdin's projections, Ru1's d orbitals hold 7.34 electrons, and dxy + dx²−y² − (dxz + dyz)/2 − dz² is −0.01, with z along the axis of Vzz; Ru2's d orbitals hold 7.35 electrons, and dxy + dx²−y² − (dxz + dyz)/2 − dz² is −0.02, with z along the axis of Vzz. These counts move charge from anions to cations, so they compare only between sites with like neighbours, and to about 0.03 electron. A positive imbalance makes Vzz more positive, but uneven p orbitals, which aren't counted, often outweigh it."]}, "run_times": {"this_property": ["r²SCAN single point with electric field gradients, 2 runs (20 atoms, spin-polarised): 1.7 min (324 k-points) and 2.6 min (900 k-points) on 16 vCPUs (AMD EPYC).", "r²SCAN single point (20 atoms, 392 k-points, spin-polarised): 1.9 min on 16 vCPUs (AMD EPYC).", "Together these used 99 vCPU-minutes."]}}